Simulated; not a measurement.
{"formula": "Er3CuSnS7", "space_group": "P6_3", "property": "point defect", "of": {"defect": "Sb on Sn's site"}, "method": {"name": "r²SCAN supercell at one k-point, searched from several starting structures in PBEsol, corrected for its size, and set against HSE06's band edges", "program": "VASP 6.6.1, with our DFT code for the band edges and the permittivity, and pydefect 0.10.1 for the correction"}, "notes": ["Charges from +1 to −1 were calculated, in a supercell of 48 atoms whose images lie 9.6 Å apart. There, at one mean-value k-point, away from Γ, VASP relaxed eleven defect structures with PBEsol, and then, with r²SCAN, the best at each charge that the defect held. A relaxation stops, often at its first step in the second functional, once it is predicted to gain under 4 meV more in the first or 8 meV in the second, and that gain is counted. One that runs out of steps may have up to 50 meV left. The size correction (after Kumagai and Oba) uses a static permittivity of 14.8 to 16.1 by axis.", "The remaining notes are on the crystal's structure and ground state.", "Er is calculated as trivalent, with its 4f electrons held in the core, so their moment and levels are left out. Its PAW file is pslibrary's, regenerated with an added f projector that was set by agreement with VASP.", "r²SCAN puts Cu's and Ag's filled d levels too high, so such a compound's gap is typically 0.6 to 1.1 eV too narrow, and can close.", "The ground state's values with spin–orbit coupling are our DFT code's without it, plus the changes that VASP finds in r²SCAN, since our DFT code can't add it with our PAW files that hold 4f electrons in the core."], "caution": "Some of these results are doubtful; see the notes after them.", "structure": {"cell": {"a": 9.634, "c": 6.234}, "sites": [["Er", "6c", 0.1553, 0.3604, 0], ["Cu", "2a", 0, 0, 0.1217], ["Sn", "2b", "1/3", "2/3", 0.4358], ["S", "2b", "1/3", "2/3", 0.8182], ["S", "6c", 0.0817, 0.5592, 0.2521], ["S", "6c", 0.1191, 0.2628, 0.5859]], "relaxed_in": "r²SCAN", "starting_structure": "a calculated one from the Materials Project"}, "values": {"host_band_gap_eV": 2.48, "stable_charges": [1, 0, -1], "transition_levels": [{"charges": "+1/0", "above_valence_band_eV": 1.23, "below_conduction_band_eV": 1.25}, {"charges": "0/-1", "above_valence_band_eV": 1.39, "below_conduction_band_eV": 1.1}], "formation_energy_with_fermi_level_at_valence_band_top_eV": {"+1": -0.27, "0": 0.97, "-1": 2.35}, "formation_energy_with_fermi_level_in_mid_gap_eV": 0.97, "growth_for_these_energies": {"favours_the_defect": "most", "chemical_potentials_from_elements_at_0_K_eV": {"Sb": -0.01, "Sn": -0.48}, "in_equilibrium_with": ["the phases into which the crystal would decompose, in its place", "solid SnS₂ from the Materials Project", "solid Sn₂S₃ from the Materials Project", "solid SbS (structure by analogy)"]}, "unpaired_electrons": {"+1": 0, "0": 1, "-1": 0}, "capture_of_a_carrier": {"charge_before": 1, "captures": "electron", "zero_phonon_line_eV": 1.25, "relaxation_energy_eV": 0.57, "mean_phonon_energy_meV": 36, "huang_rhys_factor": 15.7, "classical_barrier_to_nonradiative_capture_eV": 0.21, "emission_peak_if_radiative_eV": 0.69, "emission_width_at_300_K_eV": 0.43}}, "ground_state": {"method": "r²SCAN", "program": "our DFT code", "energy_above_hull_meV_per_atom": 31, "magnetic_order_without_4f_moments": "none"}, "notes_on_the_results": {"notes": ["Aligned by the mean electrostatic potential, HSE06's valence-band top lies 0.52 eV below r²SCAN's, and its conduction-band bottom 0.17 eV above r²SCAN's, whose gap is 1.80 eV with the supercell's settings. These values leave out spin–orbit coupling, which narrows the ground state's gap by 0.02 eV. The 4f electrons of Er are held in the core, so any band edge, level or trapping that they would bring is left out. Unless it is said below, a deep level stays put while those edges move, so its depth changes by that edge's shift.", "At a charge of +1, it has 4 S at 2.37 Å, where Sn had 4 S at 2.39 Å. At a charge of 0, with one unpaired electron and 60% of the atoms' spin on two S and one Sb, it has 4 S at 2.44 to 2.57 Å, where Sn had 4 S at 2.39 Å. At a charge of −1, it has 4 S at 2.49 to 2.79 Å, where Sn had 4 S at 2.39 Å.", "These energies put the crystal 31 meV per atom above its competing phases of other formulas, so it is taken as level with them, which narrows the chemical potentials' range or fixes them.", "At a charge of +1 the defect can capture an electron from the conduction-band bottom, which frees 1.25 eV. The atoms then move, by 2.4 amu^½ Å in mass-weighted distance, and give 0.57 eV to phonons, so the emission peaks at 0.69 eV. Of that relaxation, 0.12 eV is the correction for the cell's size, mostly for the ions' polarisation beyond it. The motion and its forces are only those within the cell. By the forces that set off that motion, the phonons' mean energy is 36 meV, and so the Huang–Rhys factor is 16. That makes the band 0.34 eV wide at half its height in the cold, and 0.43 eV at 300 K. The two states' parabolas cross 0.21 eV up, which is the classical barrier to capture without light. Any error in HSE06's gap passes into these energies. Stiff modes rule the phonons' mean energy, so the Huang–Rhys factor is a lower bound. The electron is taken from its band's edge, though by this method it first traps itself in this crystal, by perhaps 0.24 eV, which would lower the zero-phonon line by as much. In our tests in GaN, this method's emission peaks were 0.15 to 0.9 eV too low.", "With the Fermi level less than 0.27 eV above the valence-band top, or less than 0.13 eV below the conduction-band bottom, its energy is below zero, so it would form until it had pushed the Fermi level back.", "The charge 0 is stable by only 0.08 eV, which is within this method's error, so it may not be stable at all. Only the nearest neighbours are listed, so longer bonds may be left out. HSE06 often makes so wide a gap too narrow, by a few tenths of an eV or, in the widest, by over 2 eV, so levels may lie further from one edge or both than is given, and one just inside the true gap may be missed. The edges' error also passes into the formation energies of charged states, and of those with a shallow or localised carrier."], "on_the_method": {"known_error": "Twenty donors' levels were 0.15 eV from measured ones on average, but the seven deeper than 0.1 eV were 0.4 off and the worst 1.4; formation energies were 0.5 eV off for Schottky and Frenkel pairs, nearly all in halides, and a like calculation of neutral oxygen vacancies was 0.8 eV off."}}, "run_times": {"this_property": ["Our DFT code, r²SCAN single point (24 atoms, 36 k-points): 29 s on 4 vCPUs (Intel Xeon).", "Our DFT code, HSE06 single point with band energies (24 atoms, 36 k-points, bands at 2 k-points): 4.6 min on 16 vCPUs (AMD EPYC).", "Our DFT code, r²SCAN single point with band energies (24 atoms, 45 k-points, bands at 4 k-points): 57 s on 4 vCPUs (Intel Xeon).", "Our DFT code, r²SCAN DFPT Γ-point phonons, permittivity and Born charges with their ground state (24 atoms, 45 k-points, 288-point k-mesh for the field's response in a reduced basis): 19 min on 16 vCPUs (AMD EPYC).", "pydefect, finite-size charge corrections, 11 runs: 2 to 3 s each on 4 vCPUs, summing to 23 s.", "Its runs, timed or not, include those on the perfect crystal, and any on an element, but not those behind its hull of competing phases."]}}